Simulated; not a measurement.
{"formula": "NdCrGe3", "space_group": "P6_3/mmc", "property": "magnetic moments under pressure", "method": {"name": "r²SCAN, from cells of slightly less and more volume with the shape and atoms relaxed, at 0 K", "program": "our DFT code", "known_error": "In our tests of r²SCAN on three strongly magnetic metals, the net moment's fall with pressure was within 12% of the measured one in two of them, but three times too small in YFe₂, and in 29 crystals whose d ln m/d ln V was 1 or more, another meta-GGA found no magnetic order in half, and typically differed by a factor of two in the rest; none of those tests used our PAW files with 4f in the core."}, "notes": ["The remaining notes are on the crystal's structure and ground state.", "Nd is calculated as trivalent, with its 4f electrons held in the core, so their moment and levels are left out. Its PAW file is pslibrary's, regenerated with an added f projector that was set by agreement with VASP.", "r²SCAN puts the magnetic metals Cr, Fe and Co too low in energy beside many of their compounds, so one that has been made can seem unstable, most of all where that element is among its competing phases.", "r²SCAN can give a metal moments that are too large, or that the real one lacks, and can choose the wrong order."], "structure": {"cell": {"a": 6.15, "c": 5.884}, "sites": [["Nd", "2c", "1/3", "2/3", 0.25], ["Cr", "2a", 0, 0, 0], ["Ge", "6h", 0.8045, 0.609, 0.25]], "relaxed_in": "r²SCAN", "starting_structure": "a measured one from the Crystallography Open Database"}, "values": {"log_moment_slope_with_log_volume": 1.43, "hydrostatic_bulk_modulus_GPa": 81.0}, "ground_state": {"method": "r²SCAN", "program": "our DFT code", "energy_above_hull_meV_per_atom": 50, "magnetic_order_without_4f_moments": "antiferromagnetic"}, "notes_on_the_results": {"notes": ["With 2% less and more volume (steps of 0.02 in ln V), and the shape and atoms relaxed, in the same magnetic order, the pressure changes by +1.70 and −1.54 GPa, which is a bulk modulus of 81.0 GPa. Each 1% of volume changes a by 0.26% and c by 0.48%.", "The integral of the spin density's size, which is 0.71 μB per atom, changes by −2.89% when squeezed and by +2.84% when stretched, so d ln m/d ln V is 1.43."]}, "run_times": {"this_property": ["Our DFT code, r²SCAN relaxation in a fixed cell, 5 runs (20 atoms, 320 k-points, spin-polarised): from 90 s to 2.3 min (both of those: 3 steps) on 16 vCPUs (AMD EPYC), summing to 8.4 min."]}}